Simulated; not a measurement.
{"formula": "CsNb4Br11", "space_group": "Pmma", "property": "doping limits", "method": {"name": "r²SCAN+rVV10 supercells of the charged native defects, at one k-point, corrected for their size, and set against HSE06's band edges", "program": "VASP 6.6.1, with our DFT code for the band edges and the permittivity, and pydefect 0.10.1 for the correction", "known_error": "Where two crystals' limits differed by 0.75 eV or more, the one with the lower value had reached the higher measured carrier density in 26 of 26 p-type pairs, mostly against three oxides, and 36 of 47 n-type ones, and in wide gaps the limits can be too hopeful by 0.7 eV or more."}, "notes": ["A limit is the Fermi level at which the first of these native defects costs nothing, and says nothing of whether a dopant dissolves or is shallow. The growth may be as rich in Br as the element is at 0 K, and isn't limited by the hot gas."], "caution": "The crystal's structure or ground state is in some doubt; see the notes after the results.", "values": {"host_band_gap_eV": 1.09, "p_type_limit_above_valence_band_eV": -1.2, "n_type_limit_below_conduction_band_eV": -0.24, "growth_for_these_limits": "the best for each doping"}, "structure": {"cell": {"a": 16.961, "b": 7.289, "c": 7.014}, "sites": [["Cs", "2e", 0.25, 0, 0.4954], ["Nb", "4g", 0, 0.2934, 0], ["Nb", "4j", 0.1388, 0.5, 0.8787], ["Br", "2f", 0.25, 0.5, 0.584], ["Br", "4i", 0.0849, 0, 0.1379], ["Br", "4j", 0.0873, 0.5, 0.2224], ["Br", "4k", 0.25, 0.2623, 0.0137], ["Br", "8l", 0.0778, 0.245, 0.6777]], "relaxed_in": "r²SCAN+rVV10", "starting_structure": "a measured one from the Crystallography Open Database"}, "ground_state": {"method": "r²SCAN+rVV10", "program": "our DFT code", "energy_above_hull_meV_per_atom": 0, "magnetic_order": "none"}, "notes_on_the_results": {"notes": ["The limits are from vacancies of Cs, Nb and Br; interstitial Cs, Nb and Br; the antisites Cs on Nb, Cs on Br, Nb on Cs, Nb on Br, Br on Cs and Br on Nb. Of the sites of Br, only three were calculated. Net charges are in brackets, with any spin. The elements' usual charges are no guide here, so each is taken with its electrons paired at growing charges of both signs, up to one that is too great for it, and beyond 4 only as far as its ions' full charges lead. One that involves only Cs keeps its usual charge, though. Unpaired electrons are tried where one of those states has a level for them. A listed state needn't be the defect's stable one anywhere in the gap, and at a high charge may include carriers that the host traps beside it. A defect that rebuilds its bonds in a way that wasn't calculated may cost less, which would make a limit too hopeful. The supercell has 64 atoms, and its images lie 10.1 Å apart. There, at one mean-value k-point, away from Γ, VASP relaxed 164 defect structures with PBEsol, and then, with r²SCAN+rVV10, each defect's best at each charge that it held. A relaxation stops, often at its first step in the second functional, once it is predicted to gain under 4 meV more in the first or 8 meV in the second, and that gain is counted. One that runs out of steps may have up to 50 meV left. The size correction (after Kumagai and Oba) uses a static permittivity of 6.5 to 9.9 by axis, from our DFT code's perturbation theory with r²SCAN. That functional gives this crystal a direct gap of only 0.51 eV, so the permittivity is a rough one, from a coarse k-mesh that avoids the points of high symmetry.", "Aligned by the mean electrostatic potential, HSE06's valence-band top lies 0.35 eV below r²SCAN+rVV10's, and its conduction-band bottom 0.29 eV above r²SCAN+rVV10's, whose gap is 0.46 eV with the supercell's settings. The chemical potentials are bounded by the crystal's competing phases, calculated in our DFT code with r²SCAN+rVV10 at 0 K. Any lower form of its own formula is ignored.", "p-type limit: −1.20 eV, counted from the valence-band top into the gap, and so inside the band. Only with the Fermi level there would the Br vacancy (+) cost nothing. This is in the growth that favours p-type doping most, with chemical potentials, counted from the elements at 0 K, of −2.80 eV for Cs, −0.29 eV for Nb and −1.43 eV for Br, in equilibrium with solid Nb₃Br₈ from the Materials Project and solid Cs₃Nb₂Br₉ (structure by analogy). The limit depends on how stable solid Cs₃Nb₂Br₉ really is, for which only a predicted structure was used.", "In that growth, with the Fermi level at the valence-band top, the formation energies, in the order in which the donors would pin it, are 1.20 eV for the Br vacancy (+), 2.52 eV for Cs on Br (2+), 2.55 eV for interstitial Nb (2+, spin 1/2), 5.40 eV for interstitial Nb (3+), 3.93 eV for Nb on Br (2+), 2.14 eV for interstitial Cs (+), 2.51 eV for Nb on Cs (+, spin 1/2), 2.75 eV for interstitial Nb (+, spin 1), 3.32 eV for interstitial Br (+, spin 1) and 3.97 eV for Nb on Br (+, spin 1/2). Where a defect costs more at a greater charge, by these energies it never takes that charge with the Fermi level in the gap. Around the Br vacancy (+), its 2 nearest Nb (at first 2.80 Å away) move about 0.15 Å outwards.", "n-type limit: −0.24 eV, counted from the conduction-band bottom into the gap, and so inside the band. Only with the Fermi level there would the Cs vacancy (−) cost nothing. By HSE06's edges that is too near the edge to tell whether n-type doping is hindered. This is in the growth that favours n-type doping most, with chemical potentials, counted from the elements at 0 K, of −2.62 eV for Cs, 0.00 eV for Nb and −1.56 eV for Br, in equilibrium with elemental Nb and solid Cs₃Nb₂Br₉ (structure by analogy). The limit depends on how stable solid Cs₃Nb₂Br₉ really is, for which only a predicted structure was used.", "In that growth, with the Fermi level at the conduction-band bottom, the formation energies, in the order in which the acceptors would pin it, are 0.24 eV for the Cs vacancy (−), 1.44 eV for the Nb vacancy (3−), 1.85 eV for Br on Cs (2−), 1.50 eV for the Br vacancy (−), 1.71 eV for the Nb vacancy (−), 3.74 eV for Br on Nb (2−), 4.05 eV for Cs on Nb (2−), 2.48 eV for Br on Cs (−, spin 1/2), 5.78 eV for Nb on Br (2−), 3.04 eV for interstitial Br (−), 4.08 eV for Cs on Nb (−, spin 1/2) and 5.15 eV for Nb on Br (−, spin 1/2). Where a defect costs more at a greater charge, by these energies it never takes that charge with the Fermi level in the gap. Around the Cs vacancy (−), its 12 nearest Br (at first 3.66 to 4.11 Å away) move by under 0.05 Å on average.", "The Nb vacancy (+), the Br vacancy (3+), the Br vacancy (2+), interstitial Nb (5+), interstitial Nb (4+), interstitial Br (3+), interstitial Br (2+), Cs on Nb (2+), Cs on Nb (+), Cs on Br (4+), Cs on Br (3+), Nb on Cs (2+), Nb on Br (4+), Nb on Br (3+), Br on Cs (2+), Br on Cs (+), Br on Nb (2+) and Br on Nb (+) are left out, since each doesn't hold that charge here, and takes electrons from the valence band or from distant atoms. The Nb vacancy (5−), the Nb vacancy (2−), the Nb vacancy (4−), the Br vacancy (3−), the Br vacancy (2−), interstitial Nb (−), interstitial Br (3−), interstitial Br (2−), Cs on Nb (4−), Cs on Nb (3−), Cs on Br (2−), Cs on Br (−), Nb on Cs (2−), Nb on Cs (−), Nb on Br (4−), Nb on Br (3−), Br on Cs (4−), Br on Cs (3−), Br on Nb (4−) and Br on Nb (3−) are left out, since each doesn't hold that charge here, and gives electrons to the conduction band or to distant atoms. Whether a defect holds a charge was tested only in PBEsol or r²SCAN, so a state that is left out might be held with the Fermi level between r²SCAN's band edge and HSE06's. Both limits lie beyond r²SCAN's own band edges, so such a state could pin the Fermi level sooner. One of the runs for Nb on Cs (2+) gave no usable energy, so a cheaper form may have been missed. A hole or an electron in a wide orbital that is made of a band's own states is taken to move with that band's edge from r²SCAN to HSE06. The formation energies above include that change, which is 0.70 eV for interstitial Nb (3+) and 0.35 eV for Br on Cs (−, spin 1/2). Far inside a band, a charge state that wasn't calculated can form first. So may one that the defect doesn't hold at the band's edge. Such a limit can therefore be too hopeful, by up to about 1 eV.", "The remaining notes are on the crystal's structure and ground state.", "In r²SCAN+rVV10, a gap as narrow as this crystal's is often half the real one, or less."]}, "run_times": {"this_property": ["Our DFT code, r²SCAN single point (32 atoms, 12 k-points): 16 s on 4 vCPUs (AMD EPYC).", "Our DFT code, r²SCAN single point (32 atoms, 60 k-points): 17 s on 16 vCPUs (AMD EPYC).", "Our DFT code, r²SCAN single point with band energies, 3 runs (32 atoms): from 9 s (24 k-points, bands at 4 k-points) to 27 s (36 k-points, bands at 39 k-points) on 16 vCPUs (AMD EPYC), summing to 58 s.", "Our DFT code, HSE06 single point with band energies (32 atoms, 12 k-points, bands at 2 k-points): 3.6 min on 32 vCPUs (AMD EPYC).", "Our DFT code, r²SCAN DFPT permittivity and Born charges with their ground state (32 atoms, 12 k-points): 12 min on 16 vCPUs (Intel Xeon).", "Our DFT code, r²SCAN DFPT Γ-point phonons with their ground state (32 atoms, 12 k-points): 86 min on 16 vCPUs (AMD EPYC).", "pydefect, finite-size charge corrections, 187 runs: 2 to 4 s each on 4 vCPUs, summing to 7.4 min.", "Its runs, timed or not, include those on the perfect crystal, and any on an element, but not those behind its hull of competing phases."]}}